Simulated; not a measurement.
{"formula": "Cu2HgSiTe4", "space_group": "I-42m", "property": "pair of antisites", "of": {"defect": "Cu and Hg on each other's sites", "charge": 0}, "method": {"name": "r²SCAN+rVV10 supercell, relaxed in a fixed cell", "program": "dft", "known_error": "It wasn't checked against measurement; in our tests larger cells changed it by up to 0.52 eV, and may change it by more where the two atoms aren't neighbours or leave their sites."}, "notes": ["Two nearby atoms of unlike elements, from among Cu, Hg, Si and Te, were exchanged in a supercell of 64 atoms that repeats every 12.2 Å, and all atoms were relaxed in the fixed cell.", "Only the neutral defect was calculated, though in a crystal with a gap a charged one may cost less.", "The values leave out spin–orbit coupling.", "The remaining notes are on the crystal's structure and ground state.", "The ground state's two gaps alone don't show whether spin–orbit coupling has inverted the bands.", "r²SCAN+rVV10 puts Cu's and Ag's filled d levels too high, so such a compound's gap is typically 0.6 to 1.1 eV too narrow, and can close.", "With spin–orbit coupling a gap in r²SCAN+rVV10 is usually too narrow, unless the bands are inverted, so it needn't be nearer the real one than the gap without."], "values": {"energy_to_exchange_two_nearby_atoms_eV": 0.31}, "structure": {"cell": {"a": 6.116, "c": 11.78}, "sites": [["Cu", "4d", 0, 0.5, 0.25], ["Hg", "2a", 0, 0, 0], ["Si", "2b", 0, 0, 0.5], ["Te", "8i", 0.2295, 0.2295, 0.3646]], "relaxed_in": "r²SCAN+rVV10", "starting_structure": "a calculated one from the Materials Project"}, "ground_state": {"method": "r²SCAN+rVV10", "program": "dft", "energy_above_hull_meV_per_atom": 0, "magnetic_order": "none"}, "notes_on_the_results": {"notes": ["The cheapest pair that stays exchanged is Cu–Hg (4.25 Å), whose exchange takes 0.31 eV.", "The mean distance to the atoms that were nearest to each site goes from 2.56 to 2.80 Å with Hg on Cu's site (4 Te) and from 2.83 to 2.60 Å with Cu on Hg's site (4 Te).", "The crystal's gap in r²SCAN+rVV10 is 0.30 eV, and the swap leaves no level deep in it, and no free electrons or holes.", "A learned potential (PET-OMat) gave DFT its first guesses, and found no other low minimum by pushing the atoms around this pair, leaving aside any in which it goes back. Also relaxed: Cu–Te (5.17 Å), 3.11 eV higher; Cu–Te (4.87 Å), 3.13 eV higher; Cu–Te (5.03 Å), 3.82 eV higher. Cu–Te (2.56 Å) doesn't count, since on relaxing one of the two atoms goes back to its own site. Further pairs were relaxed only with that potential, which puts Hg–Si (4.32 Å), Cu–Si (4.25 Å), Si–Te (2.55 Å) and Hg–Te (2.83 Å) higher, though it can misrank them."]}, "run_times": {"this_property": ["The learned potential PET-OMat, relaxations of a supercell with an antisite pair, 2 runs (64 atoms): 34 s (6 defect positions) and 65 s (3 defect positions) on 16 vCPUs.", "r²SCAN+rVV10 relaxation in a fixed cell, 7 runs (64 atoms, 9 k-points): from 91 s (4 steps) to 5.7 min (11 steps) on 16 vCPUs, summing to 20 min.", "r²SCAN+rVV10 single point, 13 runs (64 atoms): from 77 s to 4.6 min (both of those: 9 k-points, spin-polarised) on 16 vCPUs, summing to 34 min.", "r²SCAN+rVV10 single point (8 atoms, 72 k-points): 6 s on 4 vCPUs (AMD EPYC).", "Together these used 15 vCPU-hours.", "Its runs, timed or not, include those on the perfect crystal."]}}